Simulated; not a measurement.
{"formula": "LiCrP2O7", "space_group": "P2_1", "property": "lattice thermal conductivity", "of": {"temperature_K": 600}, "method": {"name": "the phonons' Boltzmann equation with three-phonon, four-phonon and isotope scattering but none by spins, and wave-like tunnelling between branches, on forces from r²SCAN+U", "program": "The DFT code, phono3py 4.13 and FourPhonon 1.3, with our own scripts for the force constants", "known_error": "In our test of r²SCAN near 300 K on 7 crystals with such strongly damped phonons, it was typically a factor of 1.4 from the measured value, and mostly too low. None of those was a metal or a magnet, or held hydrogen."}, "notes": ["The conductivity is a mean over directions, for the perfect lattice as it is at 0 K, whether or not that survives to this temperature.", "The force constants were fitted to the forces in 142 randomly displaced supercells, with Born charges found by perturbation theory with PBEsol+U, on the crystal as relaxed in that, with a U of 2.8 eV on Cr.", "The forces are those of the ferromagnetic state that was calculated, at 0 K. Heat that the spins carry is left out, and so is their scattering of phonons. That scattering would lower the lattice's part, above all where the spins are disordered. In our test at 300 K, MnF₂, MnO and MnTe, and NiO and Fe₂O₃ with a U, came out at 0.7 to 1.4 times their measured conductivities, but Cr₂O₃ at 3.4 times.", "The strongest bonds set the cubic forces' share, which says little of a loosely held atom.", "The carriers' medians are weighted by the heat that each mode carries, and that of the free path needn't be the product of the other two. These medians follow whichever modes still carry the heat, so more scattering can raise them.", "Branches are counted from the lowest at each wavevector.", "The phonons' mesh has 315 wavevectors, and a listed mode's share of the heat is that of all its equivalent wavevectors together. The modes nearest Γ also stand for the longer waves that the mesh misses, so their shares, and those of the lowest frequencies, depend on the mesh. The four-phonon rates are sampled at random, so the lifetime and share of a mode that is scattered mostly that way can be far off.", "Tunnelling between branches is in the conductivity, and is left out of the shares of the heat and of the medians.", "An element's sites are numbered in the order in which the structure lists them.", "The heat capacity and the diffusivity too are the vibrations' alone.", "Wavevectors q are in the reciprocal axes of the conventional cell.", "The remaining notes are on the crystal's structure and ground state.", "In our tests on oxides, the gap in r²SCAN with a U missed measured ones by 0.5 eV on average, and was about as often too wide as too narrow.", "r²SCAN+U can choose the wrong magnetic order, or give one to a crystal that really has none."], "caution": "Some of these results are doubtful; see the notes after them.", "structure": {"cell": {"a": 4.791, "b": 8.01, "c": 6.94, "beta": 108.9}, "sites": [["Li", "2a", 0.1782, 0, 0.1754], ["Cr", "2a", 0.2161, 0.3645, 0.2287], ["P", "2a", 0.2082, 0.0812, 0.5852], ["P", "2a", 0.4021, 0.6847, 0.0219], ["O", "2a", 0.0629, 0.5431, 0.3573], ["O", "2a", 0.1313, 0.1712, 0.3819], ["O", "2a", 0.1854, 0.8291, 0.9776], ["O", "2a", 0.2492, 0.5165, 0.0111], ["O", "2a", 0.3944, 0.9273, 0.5864], ["O", "2a", 0.3952, 0.183, 0.1067], ["O", "2a", 0.4022, 0.2159, 0.7463]], "relaxed_in": "r²SCAN+U (U = 1 eV on Cr)", "starting_structure": "a measured one from the Crystallography Open Database"}, "values": {"conductivity_W_per_m_K": 2.9, "conductivity_by_axis_W_per_m_K": {"a": 3.3, "b": 2.8, "c": 2.8}, "principal_conductivities_W_per_m_K": [2.4, 2.8, 3.4], "isotopically_pure_conductivity_W_per_m_K": 2.9, "conductivity_in_100_nm_grains_W_per_m_K": 2.3, "conductivity_by_axis_within_one_100_nm_grain_W_per_m_K": {"a": 2.6, "b": 2.2, "c": 2.2}, "frequency_below_which_heat_is_carried_in_100_nm_grains_cm-1": {"50%": 72, "90%": 229}, "percent_of_heat_by_the_lowest_three_branches_in_100_nm_grains": 74, "lattice_thermal_diffusivity_mm2_per_s": 0.93, "isochoric_heat_capacity_MJ_per_m3_K": 3.09, "heat_carriers": {"median_free_path_nm": 29, "median_speed_km_per_s": 3.8, "median_lifetime_ps": 6.7, "percent_of_heat_capacity_that_carries_half_the_heat": 0.29}, "frequency_below_which_heat_is_carried_cm-1": {"50%": 57, "90%": 176}, "percent_of_heat_by_frequency_cm-1": {"0 to 50": 34, "50 to 100": 43, "100 to 150": 10, "150 to 200": 4, "200 to 250": 2, "250 to 300": 1, "300 to 350": 1, "over 350": 4}, "percent_of_heat_by_branch": {"1": 29, "2": 27, "3": 24, "4": 3, "5": 2, "6": 2, "7 to 66": 13}, "modes_that_carry_the_most_heat": [{"branch": 3, "at": "q = (1/9, 0, 0)", "equivalent_wavevectors": 2, "frequency_cm-1": 54, "speed_km_per_s": 7.0, "lifetime_ps": 11, "percent_of_heat": 4.5}, {"branch": 3, "at": "q = (0, 1/5, 0)", "equivalent_wavevectors": 2, "frequency_cm-1": 54, "speed_km_per_s": 5.8, "lifetime_ps": 12, "percent_of_heat": 3.9}, {"branch": 1, "at": "q = (0, 0, 1/7)", "equivalent_wavevectors": 2, "frequency_cm-1": 27, "speed_km_per_s": 3.6, "lifetime_ps": 35, "percent_of_heat": 3.5}, {"branch": 1, "at": "q = (1/9, 0, 0)", "equivalent_wavevectors": 2, "frequency_cm-1": 32, "speed_km_per_s": 4.2, "lifetime_ps": 22, "percent_of_heat": 3.4}, {"branch": 3, "at": "q = (0, 0, 1/7)", "equivalent_wavevectors": 2, "frequency_cm-1": 49, "speed_km_per_s": 6.9, "lifetime_ps": 8.9, "percent_of_heat": 3.2}, {"branch": 2, "at": "q = (0, 1/5, 0)", "equivalent_wavevectors": 2, "frequency_cm-1": 44, "speed_km_per_s": 5.2, "lifetime_ps": 12, "percent_of_heat": 3.1}, {"branch": 2, "at": "q = (0, 1/5, 1/7)", "equivalent_wavevectors": 4, "frequency_cm-1": 47, "speed_km_per_s": 4.2, "lifetime_ps": 12, "percent_of_heat": 3.0}, {"branch": 3, "at": "q = (1/9, 0, −1/7)", "equivalent_wavevectors": 2, "frequency_cm-1": 72, "speed_km_per_s": 7.0, "lifetime_ps": 6.6, "percent_of_heat": 2.8}], "heat_capacity_weighted_anharmonic_linewidth_percent_of_frequency": 4.0, "that_linewidth_without_four_phonon_scattering_percent": 2.5, "cubic_forces_at_classical_thermal_displacements_percent_of_harmonic": 19, "four_phonon_percent_of_heat_carrying_phonons_scattering": 24, "tunnelling_percent_of_conductivity": 23}, "ground_state": {"method": "r²SCAN+U", "program": "dft", "energy_above_hull_meV_per_atom": 0, "magnetic_order": "ferromagnetic", "kind_of_order_is_decided_in_this_method": false}, "notes_on_the_results": {"notes": ["The direction of the lowest principal value lies 22° from the normal to a and b.", "The conductivity would be 29% higher without four-phonon scattering, and unchanged in the relaxation-time approximation.", "Our own correction for the longest sound waves, which phono3py's mesh samples poorly, gives 16% of the conductivity.", "The grains' walls are taken to scatter every phonon. The conductivity in grains includes 0.67 W/(m K) of tunnelling, which was calculated again with the walls' scattering added to the modes' widths. The values by axis within one grain include tunnelling.", "Tunnelling isn't calculated again for the mean values without four-phonon scattering and with one isotope of each element, but is held at 0.67 W/(m K).", "By the fitted force constants, the lowest optical mode at Γ is 103 cm⁻¹, with 60% of its kinetic energy on O (17% on O6 and 12% on O2) and 31% on P (18% on P2 and 13% on P1); and the lowest mode of the waves that double the cell, at q = (0, 0, 1/2), is 70 cm⁻¹, with 54% of its kinetic energy on O (16% on O1 and 11% on O7), 26% on P (13% on P2 and 13% on P1) and 18% on Cr. A mode can be low because its atoms are heavy, so these shares needn't show which atom is held most loosely.", "At 600 K its phonons are strongly damped. Heat then also shifts their frequencies, which is left out, and can change the value by a third or more.", "A separate calculation of its harmonic spectrum, by frozen waves, found no imaginary mode at its own wavevectors.", "The remaining notes are on the crystal's structure and ground state.", "The magnetic order is undecided, since the lowest states are too close to rank with confidence.", "The gap depends on the order: in r²SCAN+U and on the same k-points, another state, with opposed spins and no net moment, has a gap that is 0.31 eV wider."]}, "run_times": {"this_property": ["Drawing of randomly displaced supercells: 4 s on 4 vCPUs (Intel Xeon).", "r²SCAN+U single point, 146 runs (spin-polarised): from 8 s (66 atoms, 4 k-points) to 41 s (110 atoms, 2×2×2 k-mesh) on 16 vCPUs (AMD EPYC), summing to 46 min.", "PBEsol+U single point (22 atoms, 40 k-points, spin-polarised): 31 s on 4 vCPUs (AMD EPYC).", "PBEsol+U single point (22 atoms, 144 k-points, spin-polarised): 23 s on 16 vCPUs (AMD EPYC).", "PBEsol+U relaxation (22 atoms, 40 k-points, spin-polarised, 7 steps): 18 s on 16 vCPUs (AMD EPYC).", "PBEsol+U single point with band energies, 3 runs (22 atoms, 144 k-points, spin-polarised): from 25 s (bands at 42 k-points) to 38 s (bands at 109 k-points) on 16 vCPUs (AMD EPYC), summing to 94 s.", "PBEsol+U DFPT permittivity and Born charges with their ground state (22 atoms, 60 k-points, further k-points of its own for the field's response, spin-polarised): 40 s on 16 vCPUs (AMD EPYC).", "phono3py and FourPhonon, phonon Boltzmann transport with three-phonon scattering and randomly sampled four-phonon processes, after a fit of force constants to given forces (22 atoms, 315 three-phonon q-points): 26 min on 16 vCPUs (AMD EPYC).", "Together these used 20 vCPU-hours."]}}